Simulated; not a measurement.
{"formula": "Ba2Ag5Zn5", "space_group": "Amm2", "property": "optical response and colour of a metal", "method": {"name": "r²SCAN", "program": "dft", "known_error": "In our tests on 21 metals, its reflectance near 633 nm missed the measured one by 4 percentage points in the median, but by 19 to 28 in copper, TiN and AuAl₂, and in an earlier test by 38 in VN."}, "notes": ["The spectrum is that of independent particles, without local fields or spin–orbit coupling. The free electrons' damping isn't calculated, but taken as 0.1 eV. The transitions between bands are smeared by 0.1 eV, and their lifetimes, which would smooth peaks and dips, are left out.", "A reflectance is a flat surface's at normal incidence, and the colour is that of its mirror reflection in daylight. They and ε are means over polarisations. The film is free-standing and has that mean ε, and the sunlight is AM1.5G. The sphere is far smaller than the wavelength, and a value for a range is a mean over photon energy.", "r²SCAN puts the filled d bands of Ag too high, so any transitions from them begin too low, in a true metal by some tenths of an eV.", "The lowest plasmon is taken as the first energy at which ε₁ rises through zero with an ε₂ under 2, or under 5 if that zero is sharp. The strongest peak of energy loss can lie far higher. Over 8 eV ε₁ often grazes zero, so the plasmon can be many eV wide, and another zero could have counted. Its energy hasn't been tested against measurement."], "structure": {"cell": {"a": 5.367, "b": 10.822, "c": 8.877}, "sites": [["Ba", "2a", 0, 0, 0], ["Ba", "2b", 0.5, 0, 0.3456], ["Ag", "2a", 0, 0, 0.6078], ["Ag", "4d", 0, 0.1955, 0.3942], ["Ag", "4e", 0.5, 0.1866, 0.9374], ["Zn", "2b", 0.5, 0, 0.7366], ["Zn", "8f", 0.253, 0.2091, 0.6654]], "relaxed_in": "r²SCAN", "starting_structure": "a calculated one, made by putting other elements into a structure from the Materials Project or the Crystallography Open Database and relaxing it with the learned potential PET-OMat"}, "values": {"unscreened_plasma_energy_of_free_electrons_eV": 3.47, "least_unscreened_plasma_energy_over_polarisations_eV": 3.08, "polarisation_of_plasmon_and_onset": "along c", "lowest_plasmon_eV": 8.73, "interband_onset_eV": null, "reflectance_percent": {"450 nm": 58, "550 nm": 65, "633 nm": 69, "650 nm": 70}, "permittivity_at_633_nm": {"ε1": -13, "ε2": 14}, "interband_ε2": {"0.5 eV": 108, "0.75 eV": 64, "1 eV": 47, "1.25 eV": 30, "1.5 eV": 24, "2 eV": 14, "3 eV": 7.3, "5 eV": 4.3}, "plasmonic_quality_−ε1/ε2_at_633_nm": 0.88, "colour_CIELAB": {"L*": 85, "a*": 1, "b*": 6, "C*": 6}, "sunlight_absorbed_by_an_opaque_piece_percent": 31, "daylight_through_a_10_nm_film_percent": 32, "width_of_hyperbolic_range_eV": 0.0, "absorption_of_a_small_sphere_in_water_um2_per_um3": {"400 to 700 nm": 23, "700 to 1350 nm": 4.2}, "mean_interband_ε2_from_800_to_2500_nm": 50}, "ground_state": {"method": "r²SCAN", "program": "dft", "energy_above_hull_meV_per_atom": 5, "magnetic_order": "none"}, "notes_on_the_results": {"notes": ["The free electrons' plasma energy is 3.47 eV (3.6 along a, 3.1 along b and 3.7 along c). The plasmon is given for light polarised along c, where the crystal conducts best. With the transitions between bands, the lowest plasmon lies at 8.73 eV, where that polarisation's ε₁ rises through zero and ε₂, with the free electrons' part, is 1.4. By axis, the lowest plasmons are: 7.88 eV along a, 7.43 eV along b and none under 8 eV along c.", "For light polarised along c, the ε₂ of the transitions between bands is already over 1 at 0.3 eV, the lowest energy that is looked at, so no onset is given. A clear window, in which it stays under 1 just above the plasmon, is looked for only where the plasmon lies under 5 eV.", "At 633 nm, by axis, ε is −16 + 15i along a, −7.8 + 15i along b and −15 + 14i along c. Depending on the polarisation, it reflects 74% along a, 61% along b and 73% along c, a contrast of 12 points by the unrounded values.", "The absorption of a small sphere of it in water has no strong, clear peak between 0.5 and 5 eV, but rises to 101 μm² per μm³ by 5 eV. The sphere's plasmon needs ε₁ near −3.5 and a small ε₂.", "From 7.43 eV to 7.55 eV, ε₁ is negative for one polarisation and positive for another, and that is the widest of several such stretches. But to count as hyperbolic it has to be larger in size than ε₂ in both, and no such range is 0.05 eV wide. Within that stretch it comes nearest at 7.48 eV, where ε is −0.19 + 1.6i along a, 0.02 + 1.9i along b and −0.18 + 1.7i along c."]}, "run_times": {"this_property": ["r²SCAN single point with independent-particle optics (12 atoms, 240 k-points, 120-point k-mesh for the optics, 173 bands, k·p interpolation between the k-points): 2.9 min on 4 vCPUs (AMD EPYC)."]}}